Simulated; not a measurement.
{"formula": "CaWO4", "space_group": "P2/c", "property": "effective masses", "method": {"name": "r²SCAN without spin–orbit coupling or phonons, as the bare bands' conductivity masses, averaged over each edge's carriers at 300 K", "program": "The DFT code and BoltzTraP2 26.3.1"}, "notes": ["A carrier's mass is the harmonic mean over directions.", "The distance to the next band is the least at one k-point, among the states within 0.1 eV of the edge.", "Coordinates of k are in the reciprocal axes of the conventional cell.", "The remaining notes are on the crystal's structure and ground state.", "In a wide-gap oxide of Ti, V, Nb, Ta, Mo or W, the gap in r²SCAN is typically 0 to 15% below the measured edge of absorption, by our tests."], "caution": "Some of these results are doubtful; see the notes after them.", "structure": {"cell": {"a": 5.161, "b": 5.713, "c": 5.189, "beta": 94.28}, "sites": [["Ca", "2e", 0, 0.2209, 0.25], ["W", "2f", 0.5, 0.6844, 0.25], ["O", "4g", 0.2647, 0.1157, 0.6121], ["O", "4g", 0.2901, 0.4169, 0.0164]], "relaxed_in": "r²SCAN", "starting_structure": "a guess, made by putting other elements into another crystal's structure, and relaxing or resizing it with learned potentials"}, "values": {"electron_mass_mₑ": 4.1, "electron_masses_by_direction_mₑ": {"at 19° from [10−1]": 2.9, "along b": 3.1, "at 19° from [101]": 14}, "electron_density_of_states_mass_mₑ": 6.6, "effective_density_of_conduction_states_at_300_K_per_cm3": 4.3e+20, "conduction_bottom_at": "near k = (0.22, 0.5, 0.23)", "distance_to_the_next_conduction_band_eV": 0.3, "hole_mass_mₑ": 4.0, "hole_masses_by_direction_mₑ": {"at 7° from a": 2.1, "along b": 6.7, "at 7° from the normal to the ab plane": 9.3}, "hole_density_of_states_mass_mₑ": 4.5, "effective_density_of_valence_states_at_300_K_per_cm3": 2.4e+20, "valence_top_at": "Γ", "distance_to_the_next_valence_band_eV": 0.05}, "ground_state": {"method": "r²SCAN", "program": "dft", "energy_above_hull_meV_per_atom": 33, "magnetic_order": "none"}, "notes_on_the_results": {"notes": ["The remaining notes are on the crystal's structure and ground state.", "The crystal lies 33 meV per atom above another structure of this formula, a measured one (COD 9009627) in space group I4_1/a."], "on_the_method": {"known_error": "We have no test on bands as narrow as its electrons' and holes', whose masses depend strongly on the functional, and whose real carriers often hop as small polarons."}}, "run_times": {"this_property": ["r²SCAN single point with band energies, 2 runs (12 atoms, 60 k-points): 6 s (bands at 1 k-point) and 11 s (bands at 102 k-points) on 4 vCPUs (AMD EPYC).", "r²SCAN single point with band energies, 4 runs (12 atoms, 60 k-points): from 11 s (bands at 320 k-points) to 13 s (bands at 290 k-points) on 16 vCPUs (AMD EPYC), summing to 48 s.", "BoltzTraP2, band interpolation and Boltzmann transport (12 atoms, 7 bands, 577 irreducible k-points): 7 s on 4 vCPUs (AMD EPYC).", "Together these used 14 vCPU-minutes."]}}